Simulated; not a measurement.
{"series": "Cr through openings in monolayer InSe", "what_changes": "the opening", "about": "These values are gathered from the members' own records, and the series may have further members that aren't given here. A pair of members is compared in the methods that have both. The methods disagree on it if two put it in opposite orders, each by more than any stated margin, and it's otherwise too close to tell if one is within that margin. Signs are counted likewise. A percentage is null where the mean size is within the margin. Agreement between methods doesn't show that they're right.", "quantities": [{"quantity": "the barrier for one neutral atom to pass through, from where it lands on the upper face (0 where it falls into the opening; a low one can hide a deep trap, as it leaves out the energy to get away), in eV", "methods_and_checks": ["Plane-wave PAW DFT in our DFT code, on a neutral, free-standing sheet. r²SCAN+rVV10 (in TaS₂ and NbS₂, rev-vdW-DF2) relaxed the minima and paths, which the learned potential PET-MAD-S 1.6 proposed, and the other functionals are single points at its structures. The barriers are unchecked, as we found no measured one for a metal's passage through a known opening. Against related measurements, mostly on supported sheets or bulk crystals, r²SCAN+rVV10 missed two of our marks. Taking a top under the free atom's energy plus 0.3 eV as passable, it gave 4 of 5 reported outcomes (3 of them inferred with DFT's help), but not the only one that was blocked, Au at bilayer silica. For K on graphene it gave a binding 46% (0.46 eV) stronger, and a height just over 7% lower, than those on graphite, against marks of 25% and 7%. It met our marks on 6 bond lengths in graphene's holes (1.2% off on average; 4 are EXAFS fits of N-doped carbon powders) and on adatoms' sites and magnetism (5 of 6 right, but not Co's site). The search can miss a lower path or minimum. A second one, with other random starts and twice the effort, moved 5 of 58 random cases' barriers by over 0.1 eV: one down by 0.4 eV (53%), and four up by 8 to 14%. Another learned potential led DFT to a barrier over 0.1 eV lower in 2 of 27 (by 4 to 5%), and to such a deeper minimum in 1 of 28 (by 7% of its binding). Cells about twice as large moved 10 barriers by 0.05 eV on average (1.5% of their mean, but 45% of the smallest), and their binding energies by up to 7%, though the cases that depend most on the k-mesh weren't among them. In 4 cases VASP, on the same structures, differed by up to 0.02 eV in the barrier (at most 8%) and up to 0.13 eV in the binding energy (29% of that one)."], "members": [{"member": "no defect", "note": "The top is a crossing of two electronic states, and not a smooth saddle. Other functionals would put that crossing elsewhere, so their single points there are probably too low.", "r²SCAN+rVV10": 0.7, "HSE06+rVV10": 0.69, "rev-vdW-DF2": 0.67, "RPBE": 0.8}, {"member": "one Se vacancy in the upper face", "note": "A trap lies on the path, out of which the atom has to climb about 1.2 eV in r²SCAN+rVV10, more than the barrier from above. On the way from below the atom meets a trap, out of which it has to climb about 1.2 eV in r²SCAN+rVV10, more than the barrier from that side.", "r²SCAN+rVV10": 0.78, "HSE06+rVV10": 0.84, "rev-vdW-DF2": 0.69, "RPBE": 0.82}], "agreement": {"margin": 0.1, "all methods": {"on_each_member's_sign": {"agree": 2, "disagree": 0}, "on_each_pair's_order": {"agree": 0, "disagree": 0, "too_close_to_tell": 1}}, "HSE06+rVV10 against r²SCAN+rVV10": {"on_each_member's_sign": {"agree": 2, "disagree": 0}, "on_each_pair's_order": {"agree": 0, "disagree": 0, "too_close_to_tell": 1}, "mean_difference": 0.025, "mean_absolute_difference_as_percent_of_the_mean_size": 4.7, "mean_absolute_difference_in_changes_between_members_as_percent_of_their_mean_size": null}, "rev-vdW-DF2 against r²SCAN+rVV10": {"on_each_member's_sign": {"agree": 2, "disagree": 0}, "on_each_pair's_order": {"agree": 0, "disagree": 0, "too_close_to_tell": 1}, "mean_difference": -0.06, "mean_absolute_difference_as_percent_of_the_mean_size": 8.1, "mean_absolute_difference_in_changes_between_members_as_percent_of_their_mean_size": null}, "RPBE against r²SCAN+rVV10": {"on_each_member's_sign": {"agree": 2, "disagree": 0}, "on_each_pair's_order": {"agree": 0, "disagree": 0, "too_close_to_tell": 1}, "mean_difference": 0.07, "mean_absolute_difference_as_percent_of_the_mean_size": 9.5, "mean_absolute_difference_in_changes_between_members_as_percent_of_their_mean_size": null}}}, {"quantity": "the atom's binding energy in the deepest minimum that was found at the opening with the sheet's atoms in their places, from the free atom (positive where it binds), in eV", "methods_and_checks": ["Plane-wave PAW DFT in our DFT code, on a neutral, free-standing sheet. r²SCAN+rVV10 (in TaS₂ and NbS₂, rev-vdW-DF2) relaxed the minima and paths, which the learned potential PET-MAD-S 1.6 proposed, and the other functionals are single points at its structures. The barriers are unchecked, as we found no measured one for a metal's passage through a known opening. Against related measurements, mostly on supported sheets or bulk crystals, r²SCAN+rVV10 missed two of our marks. Taking a top under the free atom's energy plus 0.3 eV as passable, it gave 4 of 5 reported outcomes (3 of them inferred with DFT's help), but not the only one that was blocked, Au at bilayer silica. For K on graphene it gave a binding 46% (0.46 eV) stronger, and a height just over 7% lower, than those on graphite, against marks of 25% and 7%. It met our marks on 6 bond lengths in graphene's holes (1.2% off on average; 4 are EXAFS fits of N-doped carbon powders) and on adatoms' sites and magnetism (5 of 6 right, but not Co's site). The search can miss a lower path or minimum. A second one, with other random starts and twice the effort, moved 5 of 58 random cases' barriers by over 0.1 eV: one down by 0.4 eV (53%), and four up by 8 to 14%. Another learned potential led DFT to a barrier over 0.1 eV lower in 2 of 27 (by 4 to 5%), and to such a deeper minimum in 1 of 28 (by 7% of its binding). Cells about twice as large moved 10 barriers by 0.05 eV on average (1.5% of their mean, but 45% of the smallest), and their binding energies by up to 7%, though the cases that depend most on the k-mesh weren't among them. In 4 cases VASP, on the same structures, differed by up to 0.02 eV in the barrier (at most 8%) and up to 0.13 eV in the binding energy (29% of that one)."], "members": [{"member": "no defect", "note": "The top is a crossing of two electronic states, and not a smooth saddle. Other functionals would put that crossing elsewhere, so their single points there are probably too low.", "r²SCAN+rVV10": 1.57, "HSE06+rVV10": 1.42, "rev-vdW-DF2": 1.74, "RPBE": 1.11}, {"member": "one Se vacancy in the upper face", "r²SCAN+rVV10": 2.58, "HSE06+rVV10": 2.18, "rev-vdW-DF2": 2.94, "RPBE": 2.31}], "agreement": {"margin": 0.1, "all methods": {"on_each_member's_sign": {"agree": 2, "disagree": 0}, "on_each_pair's_order": {"agree": 1, "disagree": 0}}, "HSE06+rVV10 against r²SCAN+rVV10": {"on_each_member's_sign": {"agree": 2, "disagree": 0}, "on_each_pair's_order": {"agree": 1, "disagree": 0}, "mean_difference": -0.275, "mean_absolute_difference_as_percent_of_the_mean_size": 13.3, "mean_absolute_difference_in_changes_between_members_as_percent_of_their_mean_size": 24.8}, "rev-vdW-DF2 against r²SCAN+rVV10": {"on_each_member's_sign": {"agree": 2, "disagree": 0}, "on_each_pair's_order": {"agree": 1, "disagree": 0}, "mean_difference": 0.265, "mean_absolute_difference_as_percent_of_the_mean_size": 12.8, "mean_absolute_difference_in_changes_between_members_as_percent_of_their_mean_size": 18.8}, "RPBE against r²SCAN+rVV10": {"on_each_member's_sign": {"agree": 2, "disagree": 0}, "on_each_pair's_order": {"agree": 1, "disagree": 0}, "mean_difference": -0.365, "mean_absolute_difference_as_percent_of_the_mean_size": 17.6, "mean_absolute_difference_in_changes_between_members_as_percent_of_their_mean_size": 18.8}}}]}